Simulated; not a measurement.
{"formula": "WMoS4", "space_group": "Cmm2", "property": "point defect", "of": {"defect": "Re on Mo's site"}, "method": {"name": "DD-RSH-CAM supercell at one k-point, with the atoms held where r²SCAN+rVV10 left them after a search in PBEsol, and corrected for its size", "program": "VASP 6.6.1, with our DFT code for the band gap and the permittivities, and pydefect 0.10.1 for the correction", "known_error": "Seventeen donors' levels were 0.19 eV from measured ones on average, but the six deeper than 0.1 eV were 0.4 off and the worst 1.7."}, "notes": ["Charges from +3 to −1 were calculated, in a supercell of 48 atoms whose images lie 9.6 Å apart. There, at one mean-value k-point, away from Γ, VASP relaxed 13 defect structures with PBEsol, and then, with r²SCAN+rVV10, the best at each charge that the defect held. A relaxation stops, often at its first step in the second functional, once it is predicted to gain under 4 meV more in the first or 8 meV in the second, and that gain is counted. One that runs out of steps may have up to 50 meV left. The size correction (after Kumagai and Oba) uses a static permittivity of 5.3 to 14.0 by axis."], "caution": "Some of these results are doubtful; see the notes after them.", "structure": {"cell": {"a": 3.179, "b": 12.644, "c": 5.488}, "sites": [["W", "2a", 0, 0, 0], ["Mo", "2b", 0, 0.5, 0.4978], ["S", "4e", 0, 0.1233, 0.3318], ["S", "4e", 0, 0.3769, 0.833]], "relaxed_in": "r²SCAN+rVV10", "starting_structure": "a calculated one from the Open Quantum Materials Database"}, "values": {"stable_charges": null, "transition_levels": null}, "ground_state": {"method": "r²SCAN+rVV10", "program": "our DFT code", "energy_above_hull_meV_per_atom": 3, "magnetic_order": "none"}, "notes_on_the_results": {"notes": ["VASP then ran DD-RSH-CAM on three of the defect's structures and on the perfect cell, with the atoms held. Those are the states that were stable in r²SCAN or might become so, and the hybrid hasn't tested any other charge. The valence-band top is the perfect cell's highest level, moved by r²SCAN's step from its k-point to the true top, and the gap of 1.6 eV is DD-RSH-CAM's by our DFT code. These values leave out spin–orbit coupling, which narrows the ground state's gap by 0.05 eV. DD-RSH-CAM's share of exact exchange falls from 100% at short range to 9% at long range, which is the inverse of the crystal's electronic permittivity, and is half way between at 0.3 Å. Where a band edge is made of d levels whose shell isn't full, DD-RSH-CAM's gap can be far too wide: by 1 to 3 eV in the monoxides from MnO to NiO (Liu et al., 2020, J. Phys.: Condens. Matter 32, 015502). In our tests it is 0.7 eV too wide in TiO₂, whose shell is empty, and in LiCoO₂, whose cobalt has no moment, it is 6.5 eV where HSE06 gives 4.2.", "Its levels in DD-RSH-CAM aren't settled, since not every run finished soundly.", "Counting from the valence-band top, the study from r²SCAN+rVV10's energies, in HSE06's gap of 1.5 eV, has (+1/0) at 1.27 eV. That puts (+1/0) 0.26 eV below HSE06's conduction-band bottom.", "These further numbers aren't settled. By DD-RSH-CAM's own states, at +1 and −1, (+1/−1) lies 0.28 eV below the conduction-band bottom. The energy of so spread an electron depends on the cell. At its one k-point, the perfect crystal's lowest empty level lies 0.16 eV above the conduction-band bottom, and the electron gains up to 0.18 eV by exchange with itself.", "The remaining notes are on the crystal's structure and ground state.", "At its size, the gap in r²SCAN+rVV10 is typically 20 to 40% too narrow, by our tests, and can be under half the real one."]}, "run_times": {"this_property": ["Our DFT code, r²SCAN DFPT permittivity and Born charges with their ground state (6 atoms, 160 k-points, further k-points of its own for the field's response): 11 s on 16 vCPUs (AMD EPYC).", "Our DFT code, RPA@r²SCAN dielectric matrix at one q-point with its ground state (6 atoms, 6 k-points, 990 empty bands, 150 eV screening cutoff): 27 s on 16 vCPUs (AMD EPYC).", "Our DFT code, DD-RSH-CAM single point (6 atoms, 162 k-points): 44 s on 16 vCPUs (AMD EPYC).", "Our DFT code, DD-RSH-CAM's screened stand-in single point with band energies (6 atoms, 162 k-points, bands at 3 k-points): 84 s on 16 vCPUs (AMD EPYC).", "Our DFT code, r²SCAN single point, 2 runs (6 atoms): 5 s (120 k-points) and 9 s (360 k-points) on 4 vCPUs (AMD EPYC).", "Our DFT code, r²SCAN single point with band energies, 4 runs (6 atoms): from 6 s (120 k-points, bands at 35 k-points) to 8 s (162 k-points, bands at 4 k-points) on 4 vCPUs (AMD EPYC), summing to 30 s.", "Our DFT code, HSE06 single point with band energies (6 atoms, 162 k-points, bands at 3 k-points): 60 s on 16 vCPUs (AMD EPYC).", "Our DFT code, r²SCAN DFPT Γ-point phonons, permittivity and Born charges with their ground state (6 atoms, 160 k-points, further k-points of its own for the field's response): 25 s on 16 vCPUs (AMD EPYC).", "pydefect, finite-size charge corrections, 15 runs: 2 to 4 s each on 4 vCPUs (AMD EPYC), summing to 45 s.", "Its runs, timed or not, include those on the perfect crystal, and the semilocal search for the defect's structures."]}}